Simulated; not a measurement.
{"formula": "C16H16I2O14Zn2", "space_group": "C2", "property": "Bader charges", "method": {"name": "r²SCAN+rVV10, with Bader's analysis of the density", "program": "our DFT code", "known_error": "In our tests on over 100 crystals, our DFT code's and VASP's mean charges of an element differed by 0.01 e in the median, and by about 0.3 e at most, in perchlorates, where our DFT code's match a calculation with all the electrons."}, "notes": ["Sites are numbered by element in the order of the structure's list, and are given only where an element's atoms differ by 0.05 e or more.", "A Bader charge is not an oxidation state: in a salt it's usually smaller, and in an alloy it also counts how the atoms share the space.", "Our own script averages the atoms' charges, and gives any maximum of the density on a bond between two like atoms of a non-metal or metalloid to those atoms.", "The values leave out spin–orbit coupling.", "The remaining notes are on the crystal's structure and ground state.", "The gap in r²SCAN+rVV10 is typically 20 to 30% too narrow, by our tests."], "values": {"mean_charges_e": {"Zn": 1.44, "H": 0.49, "C": 0.4, "O": -1.25, "I": 0.13}, "charges_of_unlike_sites_e": {"Zn1": 1.4, "Zn2": 1.47, "H1": 0.08, "H2": 0.63, "H3": 0.64, "H4": 0.64, "H5": 0.62, "H6": 0.58, "H7": 0.1, "H8": 0.63, "C1": -0.01, "C2": 0.03, "C3": 1.68, "C4": 0.02, "C5": -0.26, "C6": 1.77, "C7": -0.02, "C8": 0.02, "O1": -1.26, "O2": -1.23, "O3": -1.26, "O4": -1.24, "O5": -1.26, "O6": -1.21, "O7": -1.27}, "mean_basin_volumes_Å3": {"Zn": 9.3, "H": 3.3, "C": 8.9, "O": 16.7, "I": 48.0}}, "structure": {"cell": {"a": 10.79, "b": 9.592, "c": 11.205, "beta": 98.89}, "sites": [["Zn", "2a", 0, 0.0063, 0], ["Zn", "2a", 0, 0.4265, 0], ["H", "4c", 0.0567, 0.8098, 0.3663], ["H", "4c", 0.1052, 0.1, 0.7731], ["H", "4c", 0.1141, 0.6718, 0.0384], ["H", "4c", 0.147, 0.3261, 0.8503], ["H", "4c", 0.1706, 0.5891, 0.1523], ["H", "4c", 0.1624, 0.1868, 0.6785], ["H", "4c", 0.1752, 0.0171, 0.3066], ["H", "4c", 0.2142, 0.455, 0.9213], ["C", "4c", 0.0268, 0.7453, 0.6463], ["C", "4c", 0.0452, 0.6505, 0.5568], ["C", "4c", 0.0835, 0.8517, 0.8486], ["C", "4c", 0.1126, 0.7583, 0.7518], ["C", "4c", 0.1522, 0.5667, 0.5763], ["C", "4c", 0.1756, 0.1978, 0.1273], ["C", "4c", 0.2214, 0.6775, 0.7673], ["C", "4c", 0.2407, 0.5805, 0.6797], ["O", "4c", 0.0127, 0.9575, 0.8209], ["O", "4c", 0.0956, 0.5969, 0.0924], ["O", "4c", 0.1076, 0.3019, 0.1313], ["O", "4c", 0.133, 0.4152, 0.8886], ["O", "4c", 0.1254, 0.8254, 0.9572], ["O", "4c", 0.1692, 0.1697, 0.764], ["O", "4c", 0.1621, 0.1032, 0.0469], ["I", "4c", 0.1813, 0.4178, 0.4461]], "relaxed_in": "r²SCAN+rVV10", "starting_structure": "a measured one from the Crystallography Open Database"}, "ground_state": {"method": "r²SCAN+rVV10", "program": "our DFT code", "energy_above_hull_meV_per_atom": 155, "magnetic_order": "none"}, "notes_on_the_results": {"notes": ["The basins leave out 5% of the cell, where the density is under 0.001 electrons per bohr³."]}, "run_times": {"this_property": ["Our DFT code, r²SCAN+rVV10 single point with Bader charges (50 atoms, 75 k-points): 42 s on 16 vCPUs (AMD EPYC)."]}}